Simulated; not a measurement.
{"formula": "RbYZnS3", "space_group": "Cmcm", "property": "electric field gradients and quadrupole couplings", "method": {"name": "r²SCAN+rVV10", "program": "dft", "known_error": "In our tests on 74 crystals, 83 quadrupole couplings of various elements lay typically 10% from the measured ones, and within 25% four times in five, though small ones can be far off."}, "notes": ["The gradients are for atoms at rest. Vzz is the tensor's principal value of largest size. A coupling is the size of eQVzz/h, for the isotope's tabulated quadrupole moment Q (Stone, IAEA, INDC(NDS)-0833, 2021). A site's number counts its element's sites in the structure's order.", "The remaining notes are on the crystal's structure and ground state.", "The gap in r²SCAN+rVV10 is typically 20 to 30% too narrow, by our tests."], "structure": {"cell": {"a": 3.975, "b": 14.489, "c": 10.507}, "sites": [["Rb", "4c", 0, 0.2591, 0.25], ["Y", "4a", 0, 0, 0], ["Zn", "4c", 0, 0.5404, 0.25], ["S", "4c", 0, 0.944, 0.25], ["S", "8f", 0, 0.3782, 0.5625]], "relaxed_in": "r²SCAN+rVV10", "starting_structure": "a calculated one, made by putting other elements into a structure from the Materials Project or the Crystallography Open Database and relaxing it with the learned potential PET-OMat"}, "values": {"sites": {"Rb": {"Vzz_1e21_V_per_m2": 1.94, "asymmetry": 0.4, "isotope": "87Rb", "quadrupole_coupling_size_MHz": 6.27, "highest_NQR_line_MHz": 3.22}, "Y": {"Vzz_1e21_V_per_m2": 3.99, "asymmetry": 0.37}, "Zn": {"Vzz_1e21_V_per_m2": -4.67, "asymmetry": 0.13, "Vzz_axis": "along c", "isotope": "67Zn", "quadrupole_coupling_size_MHz": 13.8, "highest_NQR_line_MHz": 4.12}, "S1": {"Vzz_1e21_V_per_m2": 5.55, "asymmetry": 0.5, "isotope": "33S", "quadrupole_coupling_size_MHz": 9.31, "highest_NQR_line_MHz": 4.85}, "S2": {"Vzz_1e21_V_per_m2": 7.1, "asymmetry": 0.02, "isotope": "33S", "quadrupole_coupling_size_MHz": 11.9, "highest_NQR_line_MHz": 5.96}}}, "ground_state": {"method": "r²SCAN+rVV10", "program": "dft", "energy_above_hull_meV_per_atom": 8, "magnetic_order": "none"}, "run_times": {"this_property": ["r²SCAN+rVV10 single point with electric field gradients (12 atoms, 144 k-points): 28 s on 4 vCPUs (Intel Xeon)."]}}